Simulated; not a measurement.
{"material": "amorphous Si₅₈Al₃₃B₉ oxide", "nominal_atomic_percent": {"Al": 11.83, "B": 3.23, "O": 64.16, "Si": 20.79}, "how_its_cells_were_made": "The learned potential PET-MAD-S 1.6 cooled 6 melts of about 100 atoms (starting temperature 4400 to 4500 K) at 120 K/ps, with its pressure corrected to DFT's, to 45% of their starting temperature, and then to 300 K in a few ps. VASP, in r²SCAN+rVV10 without spin, then relaxed each glass's atoms and volume at 0 K. Springs kept the hot anions from pairing. So fast a quench leaves more disorder than a real glass has, and the composition may really crystallise or unmix.", "cells": 6, "density": {"method": "The volume that VASP's r²SCAN+rVV10 gave after the learned potential's quench.", "known_error": "It was 4% from the measured density (root mean square) in 45 oxide glasses and dense films.", "g_per_cm3": 2.45}, "thermal_conductivity": {"method": "Calculated by the harmonic theory of Allen and Feldman, in r²SCAN+rVV10 without spin, by our plane-wave PAW DFT code. That relaxed each cell's atoms again at its volume, to 0.003 eV/Å, and found its force constants by perturbation theory, at 500 eV and Γ. They were interpolated to 4×4×4 wavevectors, with the long-ranged forces of the Born charges. A mode's diffusivity sums its couplings to the others by the heat flux, and we gave that sum's delta function a Gaussian's standard deviation of 1.5 to 1.6 meV, which is four spacings of the lower half of the modes. The modes have Bose–Einstein statistics, and the structure is frozen at every temperature. Anharmonicity, the long free paths of sound waves, any electrons' heat and a film's interfaces are left out.", "known_error": "It usually reads low, and it failed its check on films. For about 55 bulk oxide glasses at room temperature, it gave a median 0.8 of the measured value, and 0.65 to 1.1 for eight in ten. About a quarter of those were measured as diffusivities, which we multiplied by our own heat capacities. For 19 oxide and nitride films the median was 0.8 too, but that range was 0.5 to 1.6, and it predicted the changes between one laboratory's films no better than assuming none. In–Zn and In–Ga–Zn oxides read 0.45 to 0.75, and no oxide of Hf or Zr could be checked. Other temperatures are nearly unchecked, and the cold values can be much lower still, as Si₃N₄'s was at 100 K.", "numerical_tests": "In tests on three to fourteen oxide cells each, other k-points, a higher cutoff or HSE06 moved the value at 300 K by under 2%. Twice the atoms moved Al₂O₃'s by 2%, and SiO₂'s by −1 ± 8%. VASP's force constants, with our own sum, agreed within 3% in two cells.", "at_300_k_w_per_m_k": 0.927, "its_standard_error_over_the_cells": 0.02, "by_cell_at_300_k_w_per_m_k": {"1": 0.939, "2": 0.89, "3": 0.865, "4": 0.951, "5": 0.9, "6": 1.02}, "thermal_diffusivity_at_300_k_mm2_per_s": 0.497, "by_temperature_w_per_m_k": {"100 K": 0.433, "150 K": 0.62, "200 K": 0.754, "250 K": 0.853, "300 K": 0.927, "400 K": 1.03, "500 K": 1.09, "600 K": 1.13}}, "minimum_thermal_conductivity": {"method": "Cahill and Pohl's formula, for comparison, with the speeds of sound from Voigt's averages of VASP's r²SCAN+rVV10 elastic constants. For those a learned potential proposed how the ions follow a strain.", "known_error": "For about 75 oxides and nitrides, the value at 300 K was a median 1.0 times the measured one, and 0.7 to 1.6 for eight in ten. Such cells' Young's moduli average about a fifth under the measured ones, so the speeds are probably a tenth low.", "longitudinal_and_transverse_speeds_km_per_s": [6.19, 3.65], "at_300_k_w_per_m_k": 1.1, "at_high_temperature_w_per_m_k": 1.3}, "thermodynamics": {"method": "Our harmonic sums over the same r²SCAN+rVV10 modes of our DFT code, at constant volume.", "known_error": "They weren't checked against measurements. They leave out anharmonicity, expansion, the glass transition and the configurational entropy.", "heat_capacity_j_per_g_k": {"100 K": 0.26, "150 K": 0.419, "200 K": 0.554, "250 K": 0.667, "300 K": 0.762, "400 K": 0.904, "500 K": 1.0, "600 K": 1.07}, "vibrational_entropy_at_300_k_j_per_k_and_mole_of_atoms": 13.8, "zero_point_energy_mev_per_atom": 103.0}, "vibrations": {"method": "Our sums over the same harmonic r²SCAN+rVV10 modes and Allen–Feldman diffusivities of our DFT code, with the cells pooled. A participation ratio is 1 where all atoms share a mode's energy equally.", "known_error": "They weren't checked against measurements. In four cells of various glasses, VASP's wavenumbers agreed within about 5 cm⁻¹ (root mean square). So small a cell describes the lowest band poorly, and overstates a localised mode's participation ratio.", "columns": ["per cent of the modes", "their mean diffusivity in mm²/s", "per cent of the conductivity at 300 K", "their mean participation ratio at Γ", "per cent of the infrared intensity at Γ, by the Born charges of every cell"], "by_wavenumber_per_cm": {"0 to 100": [5.0, 0.91, 15.2, 0.43, 0.1], "100 to 200": [11.6, 0.705, 26.3, 0.5, 0.6], "200 to 300": [12.6, 0.568, 21.3, 0.46, 2.0], "300 to 400": [12.9, 0.451, 15.6, 0.47, 5.1], "400 to 500": [11.3, 0.335, 8.8, 0.44, 9.4], "500 to 600": [7.0, 0.307, 4.2, 0.38, 5.1], "600 to 700": [7.0, 0.329, 3.6, 0.32, 6.3], "700 to 800": [7.6, 0.264, 2.5, 0.3, 9.4], "800 to 900": [5.6, 0.163, 0.9, 0.19, 8.0], "900 to 1000": [3.3, 0.07, 0.2, 0.09, 7.6], "1000 to 1100": [7.4, 0.168, 0.7, 0.16, 23.4], "1100 to 1200": [5.5, 0.255, 0.6, 0.16, 12.8], "1200 to 1300": [1.8, 0.177, 0.1, 0.07, 3.8], "1300 to 1400": [0.6, 0.043, 0.0, 0.03, 2.1], "1400 to 1500": [0.6, 0.086, 0.0, 0.03, 2.8], "1500 to 1600": [0.3, 0.045, 0.0, 0.02, 1.4]}}, "dielectric_response": {"method": "Perturbation theory in r²SCAN+rVV10 by our DFT code, on a shifted 2×2×2 mesh, with the ions' part from the harmonic modes at Γ. One soft mode can dominate that part in a cell, so these are medians over every cell.", "known_error": "These weren't themselves checked against measurements. In 356 oxide cells both constants were a median 2% above those of a method in VASP, whose static constant erred by about 25% against measured oxides. That one was 1.6 to 1.8 times too high for five of nine films with much La or Zr, and only 0.4 to 0.6 of the four highest measured constants, those of Nb₂O₅, SrTa₂O₆, LaLuO₃ and a bismuth borate.", "electronic_dielectric_constant": 2.31, "static_dielectric_constant": 4.88, "mean_born_charges_e": {"Al": 2.68, "B": 2.19, "O": -1.64, "Si": 3.21}}, "run_times": ["r²SCAN+rVV10 relaxation, perturbation theory with a field and Allen–Feldman sums in our DFT code, 6 runs (98 to 103 atoms): 311 to 528 s each on 16 vCPUs (AMD EPYC)."]}